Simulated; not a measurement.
{"formula": "BaZnPF", "space_group": "P4/nmm", "property": "surface energy and band edges", "of": {"face": "(1 0 1)", "termination": "Ba, with ZnF at 0.64 Å beneath it as cut"}, "method": {"name": "r²SCAN on a slab, with HSE06 for the band edges that are marked so", "program": "dft", "known_error": "In our tests on ten faces, ionisation energies were on average 0.4 eV off in HSE06 and 0.8 in r²SCAN, and up to 1.1 and 1.7 too low (MgO), and seven faces' affinities 0.3 and 0.4 eV off on average, and up to 0.9 and 1.2; the surface energy is untested."}, "notes": ["The cut breaks 9.3 Ba–P (3.41 Å), 4.7 Ba–F (2.62 Å), 4.7 Zn–P (2.50 Å) and 4.7 Zn–Zn (2.93 Å) bonds per nm², for the two new faces together.", "The Zn–Zn pairs were taken for bonds by their distances alone. Here those atoms are at most weakly bonded to each other, so those pairs are better read as contacts.", "The slab is bare and stoichiometric. A learned potential (PET-OMat) chose its cut and starting positions, from which r²SCAN relaxed it, with its middle held. A reconstruction may have been missed."], "structure": {"origin_choice": 2, "cell": {"a": 4.141, "c": 9.497}, "sites": [["Ba", "2c", 0.25, 0.25, 0.3312], ["Zn", "2a", 0.75, 0.25, 0], ["P", "2c", 0.25, 0.25, 0.8531], ["F", "2b", 0.75, 0.25, 0.5]], "relaxed_in": "r²SCAN", "starting_structure": "a measured one from the Crystallography Open Database", "slab": {"atoms": 40, "thickness_A": 19.0, "surface_cell": {"a": 4.14, "b": 10.36, "gamma": 90.0}}}, "values": {"surface_energy_J_per_m2": 0.67, "ionisation_energy_eV": 2.45, "electron_affinity_eV": 1.72, "ionisation_energy_hse06_eV": 2.66, "electron_affinity_hse06_eV": 1.43, "gap_at_face_eV": 0.72, "tensile_surface_stress_averaged_over_directions_N_per_m": 0.3, "outer_atoms_move_out_from_slab_middle_A": {"Ba": -0.08}}, "ground_state": {"method": "r²SCAN", "program": "dft", "energy_above_hull_meV_per_atom": 0, "magnetic_order": "none"}, "notes_on_the_results": {"notes": ["Another cut of this face gives 0.62 J/m².", "The remaining notes are on the crystal's structure and ground state.", "At its size, the gap in r²SCAN is typically 20 to 40% too narrow, by our tests, and can be under half the real one."]}, "run_times": {"this_property": ["The learned potential PET-OMat, first guess at the structure, which DFT may not use (8 atoms): 11 s on 4 vCPUs (AMD EPYC).", "The learned potential PET-OMat, screening and relaxations of candidate slabs, 3 runs (at most 128 atoms): from 23 s (1 face) to 3.8 min (12 faces) on 16 vCPUs (AMD EPYC), summing to 5.0 min.", "r²SCAN relaxation in a fixed cell, 8 runs (cell with vacuum): from 18 s (24 atoms, 18 k-points, 5 steps) to 50 s (48 atoms, 12 k-points, 4 steps) on 16 vCPUs (AMD EPYC), summing to 4.0 min.", "r²SCAN single point, 8 runs (21 k-points, cell with vacuum): from 12 s (24 atoms) to 24 s (48 atoms) on 16 vCPUs (AMD EPYC), summing to 2.4 min.", "r²SCAN single point, 7 runs: from 14 s (8 atoms, 189 k-points) to 49 s (32 atoms, 8 k-points, cell with vacuum) on 4 vCPUs (AMD EPYC), summing to 3.4 min.", "r²SCAN single point with band energies, 4 runs (21 k-points, bands at 21 k-points, cell with vacuum): from 37 s to 48 s (both of those: 40 atoms) on 16 vCPUs (AMD EPYC), summing to 2.9 min.", "r²SCAN single point with band energies (8 atoms, 147 k-points, bands at 1 k-point): 9 s on 4 vCPUs (AMD EPYC).", "HSE06 single point (8 atoms, 147 k-points): 18 s on 16 vCPUs (AMD EPYC).", "HSE06 single point, 4 runs (8 k-points, cell with vacuum): from 7.2 min (24 atoms) to 31 min (32 atoms) on 16 vCPUs (AMD EPYC), summing to 63 min.", "Together these used 21 vCPU-hours.", "These runs were for 4 cuts of its faces together."]}}